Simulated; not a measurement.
{"material": "monolayer GaSe on MoSi₂(110)", "family": "contacts to monolayer semiconductors", "design": {"channel": "GaSe", "contact": "MoSi2", "face": null}, "system": "monolayer GaSe on MoSi₂(110)", "channel": "GaSe", "contact": "MoSi₂", "contact_structure": "C11b", "contact_face": "(110)", "method": "One unstrained sheet on a slab of the contact, relaxed in r²SCAN+rVV10 by our DFT code, with 0.1 eV of Gaussian smearing, from a structure that the learned potential PET-MAD had chosen and relaxed. The free sheet's HSE06 band edges, with spin–orbit shifts from r²SCAN in VASP, are placed by the electrostatic potential at the sheet's innermost atoms. The values are the cells' weighted mean.", "check_against_measurements": {"summary": "Against published spectra of 18 monolayers on clean conductors (such as those of Bruix et al.), hole barriers were 0.20 eV off (root mean square, and 0.64 at worst), and the change from one channel to another 0.13 eV off, while three monolayer transistors' electron barriers (Xing et al. and Liu et al.) were 0.16 to 0.63 eV under the calculated ones. The change from one contact to another is much less sure: in those spectra it was 0.23 eV off, no better than predicting no change (0.20), and in devices, mostly of thicker flakes that were calculated as one sheet, it was 0.34 eV off against 0.42, a gain that rests on one laboratory's series, with only 5 of 14 large calculated changes measured at half their size or more. One more measured contact gave no result, as its relaxation didn't settle. A later comparison, with one spectrum each of MoSSe, WSSe, PtTe₂, phosphorene, arsenene and PbI₂ (such as that of Sakano et al.), was worse: their hole barriers were 0.38 eV off (0.73 for phosphorene), and a change of channel 0.41 eV, against 0.73 for predicting none. Beyond those, only the dichalcogenides of Mo and W, PtSe₂, InSe and GaSe were compared. The other properties, the metallic compounds and most of the other contacts weren't.", "properties": {"electron barrier": {"bar": "missed, with an error of 0.23 eV in a change of contact in spectra, against 0.20 for predicting no change, though it met the bar in devices and, over all the spectra, for a change of channel", "least_change_taken_as_resolved": "0.45 eV"}, "hole barrier": {"bar": "missed, with an error of 0.23 eV in a change of contact in spectra, against 0.20 for predicting no change, though it met the bar in devices and, over all the spectra, for a change of channel", "least_change_taken_as_resolved": "0.45 eV"}}, "failed": {"a barrier's change between two contacts, against spectra": "an error in a change of 0.23 eV, against a bar of 0.40 and 0.20 for predicting no change, though it beat that against devices"}}, "limits": "This is an ideal, clean and static contact to an undoped sheet, unlike a metal that is evaporated straight onto one. The free sheet's edges are moved rigidly, which leaves out the contact's screening of the gap and the mixing of their states. Barriers read from transistors can be far lower. Only pure Fe, Co and Ni have spin, and no charge density wave is looked for, though a contact's free top layer can relax into one. The sheet can shift one thin slab's work function by up to about 0.3 eV.", "caution": "Some of these results are doubtful; see the notes after them.", "definitions": "The electron barrier is the sheet's conduction edge less the Fermi level, and the hole barrier the Fermi level less its valence edge. The spacing is between the two facing planes of atoms. The work of separation parts the two without letting either relax.", "free_sheet": {"structure": "GaSe type", "lattice_A": [3.75, 3.75], "ionisation_energy_eV": 6.312, "electron_affinity_eV": 3.324}, "values": {"electron_barrier_eV": 0.595, "hole_barrier_eV": 2.393, "work_function_of_slab_underside_eV": 4.177, "vacuum_level_change_on_adding_sheet_eV": -0.239, "rigid_work_of_separation_J_per_m2": 0.563, "spacing_between_outer_planes_A": 2.936}, "cells": [{"contact_thickness": "4 planes", "contact_strains": [-0.0004, -0.0029], "area_A2": 158.34, "weight": 0.5, "values": {"electron_barrier_eV": 0.603, "hole_barrier_eV": 2.385, "work_function_of_slab_underside_eV": 4.192, "vacuum_level_change_on_adding_sheet_eV": -0.247, "rigid_work_of_separation_J_per_m2": 0.553, "spacing_between_outer_planes_A": 2.951}, "largest_force_eV_per_A": 0.009, "structure_from_learned_potential": {"cell_A": [[-3.75, 12.991, 0.0], [-9.376, -9.743, 0.0], [0.0, 0.0, 28.502]], "symbols": ["Ga", "Ga", "Se", "Se", "Ga", "Ga", "Se", "Se", "Ga", "Ga", "Se", "Se", "Ga", "Ga", "Se", "Se", "Ga", "Ga", "Se", "Se", "Ga", "Ga", "Se", "Se", "Ga", "Ga", "Se", "Se", "Ga", "Ga", "Se", "Se", "Ga", "Ga", "Se", "Se", "Ga", "Ga", "Se", "Se", "Ga", "Ga", "Se", "Se", "Ga", "Ga", "Se", "Se", "Ga", "Ga", "Se", "Se", "Mo", "Mo", "Mo", "Mo", "Mo", "Mo", "Mo", "Mo", "Mo", "Si", "Si", "Si", "Si", "Si", "Si", "Si", "Si", "Si", "Si", "Si", "Si", "Si", "Si", "Si", "Si", "Si", "Si", "Mo", "Mo", "Mo", "Mo", "Mo", "Mo", "Mo", "Mo", "Mo", "Si", "Si", "Si", "Si", "Si", "Si", "Si", "Si", "Si", "Si", "Si", "Si", "Si", "Si", "Si", "Si", "Si", "Si", "Mo", "Mo", "Mo", "Mo", "Mo", "Mo", "Mo", "Mo", "Mo", "Si", "Si", "Si", "Si", "Si", "Si", "Si", "Si", "Si", "Si", "Si", "Si", "Si", "Si", "Si", "Si", "Si", "Si", "Mo", "Mo", "Mo", "Mo", "Mo", "Mo", "Mo", "Mo", "Mo", "Si", "Si", "Si", "Si", "Si", "Si", "Si", "Si", "Si", "Si", "Si", "Si", "Si", "Si", "Si", "Si", "Si", "Si"], "positions_A": [[-11.818, 1.125, 20.302], [-11.826, 1.112, 17.865], [-11.802, 3.328, 21.374], [-12.039, 3.236, 16.504], [-13.698, 4.416, 20.228], [-13.759, 4.476, 17.755], [-13.613, 6.567, 21.396], [-13.807, 6.684, 16.486], [-15.572, 7.589, 20.34], [-15.606, 7.641, 17.917], [-15.56, 9.774, 21.462], [-15.543, 9.778, 16.742], [-9.969, 4.3, 20.047], [-10.037, 4.28, 17.548], [-9.937, 6.52, 21.105], [-9.946, 6.508, 16.385], [-11.838, 7.654, 20.027], [-11.827, 7.725, 17.52], [-11.751, 9.719, 21.369], [-11.699, 9.981, 16.453], [-13.654, 10.824, 20.299], [-13.636, 10.84, 17.859], [-13.698, 12.997, 21.462], [-13.696, 12.99, 16.759], [-8.003, 7.59, 20.022], [-7.952, 7.544, 17.517], [-8.05, 9.675, 21.382], [-7.823, 9.769, 16.456], [-9.871, 10.815, 20.204], [-9.77, 10.838, 17.722], [-9.937, 12.941, 21.492], [-9.883, 13.074, 16.774], [-11.8, 14.084, 20.347], [-11.827, 14.028, 17.927], [-11.89, 16.29, 21.409], [-11.92, 16.059, 16.494], [-4.334, 7.57, 20.289], [-4.315, 7.548, 17.848], [-4.301, 9.745, 21.46], [-4.27, 9.728, 16.735], [-6.178, 10.848, 20.324], [-6.105, 10.848, 17.899], [-6.129, 13.026, 21.494], [-6.253, 13.02, 16.773], [-8.058, 14.091, 20.419], [-8.053, 14.096, 18.018], [-8.108, 16.291, 21.502], [-8.045, 16.197, 16.776], [-9.991, 17.29, 20.229], [-10.025, 17.205, 17.753], [-10.0, 19.48, 21.363], [-9.808, 19.298, 16.476], [-2.497, 8.663, 13.667], [-5.632, 5.462, 13.743], [-1.233, 4.282, 13.735], [-8.716, 2.204, 13.738], [-4.38, 1.081, 13.665], [0.043, -0.015, 13.731], [-7.532, -2.205, 13.748], [-3.173, -3.238, 13.744], [-6.251, -6.498, 13.761], [-4.406, 10.487, 13.763], [-7.521, 7.262, 13.708], [-3.139, 6.155, 13.757], [-10.606, 3.985, 13.692], [-6.213, 2.933, 13.727], [-1.912, 1.777, 13.737], [-9.384, -0.339, 13.748], [-5.048, -1.404, 13.749], [-8.162, -4.718, 13.696], [-2.47, -0.736, 13.764], [-5.645, -3.986, 13.717], [-4.962, 7.978, 13.741], [-8.728, -7.268, 13.735], [-8.087, 4.722, 13.722], [-3.725, 3.6, 13.756], [-11.202, 1.409, 13.754], [-6.874, 0.345, 13.744], [-10.033, -2.928, 13.734], [-10.313, 0.541, 11.504], [-4.063, 7.037, 11.504], [-9.063, -3.789, 11.504], [-7.188, 3.789, 11.504], [-2.813, 2.706, 11.504], [-11.563, 4.872, 11.504], [-5.938, -0.541, 11.504], [-1.563, -1.624, 11.504], [-8.438, 8.12, 11.504], [-12.199, 2.356, 11.523], [-5.949, 8.852, 11.523], [-10.949, -1.974, 11.523], [-9.074, 5.604, 11.523], [-4.698, 4.521, 11.523], [-9.699, -6.305, 11.523], [-7.824, 1.273, 11.523], [-3.448, 0.191, 11.523], [-6.574, -3.057, 11.523], [-0.927, 0.892, 11.523], [-4.052, -2.356, 11.523], [-3.427, 9.553, 11.523], [-7.177, -5.604, 11.523], [-6.552, 6.305, 11.523], [-2.177, 5.222, 11.523], [-9.677, 3.057, 11.523], [-5.302, 1.974, 11.523], [-8.427, -1.273, 11.523], [-8.751, 2.165, 9.27], [-2.5, 8.661, 9.27], [-7.5, -2.165, 9.27], [-5.625, 5.413, 9.27], [-1.25, 4.33, 9.27], [-6.25, -6.496, 9.27], [-4.375, 1.083, 9.27], [0.0, 0.0, 9.27], [-3.125, -3.248, 9.27], [-10.636, 3.98, 9.232], [-4.386, 10.476, 9.232], [-9.386, -0.35, 9.232], [-7.511, 7.228, 9.232], [-3.136, 6.145, 9.232], [-8.136, -4.681, 9.232], [-6.261, 2.897, 9.232], [-1.886, 1.815, 9.232], [-5.011, -1.433, 9.232], [-8.74, -7.228, 9.232], [-2.489, -0.732, 9.232], [-11.24, 1.433, 9.232], [-5.615, -3.98, 9.232], [-4.99, 7.929, 9.232], [-9.99, -2.897, 9.232], [-8.115, 4.681, 9.232], [-3.74, 3.598, 9.232], [-6.865, 0.35, 9.232], [-7.188, 3.789, 7.077], [-10.313, 0.541, 7.077], [-5.938, -0.541, 7.077], [-4.063, 7.037, 7.077], [-9.063, -3.789, 7.077], [-4.688, -4.872, 7.077], [-2.813, 2.706, 7.077], [-7.813, -8.12, 7.077], [-1.563, -1.624, 7.077], [-9.074, 5.604, 7.0], [-12.199, 2.356, 7.0], [-7.824, 1.273, 7.0], [-5.949, 8.852, 7.0], [-10.949, -1.974, 7.0], [-6.574, -3.057, 7.0], [-4.698, 4.521, 7.0], [-9.699, -6.305, 7.0], [-3.448, 0.191, 7.0], [-7.177, -5.604, 7.0], [-0.927, 0.892, 7.0], [-9.677, 3.057, 7.0], [-4.052, -2.356, 7.0], [-3.427, 9.553, 7.0], [-8.427, -1.273, 7.0], [-6.552, 6.305, 7.0], [-2.177, 5.222, 7.0], [-5.302, 1.974, 7.0]]}, "structure_after_dft": {"cell_A": [[-3.75, 12.991, 0.0], [-9.376, -9.743, 0.0], [0.0, 0.0, 28.502]], "symbols": ["Ga", "Ga", "Se", "Se", "Ga", "Ga", "Se", "Se", "Ga", "Ga", "Se", "Se", "Ga", "Ga", "Se", "Se", "Ga", "Ga", "Se", "Se", "Ga", "Ga", "Se", "Se", "Ga", "Ga", "Se", "Se", "Ga", "Ga", "Se", "Se", "Ga", "Ga", "Se", "Se", "Ga", "Ga", "Se", "Se", "Ga", "Ga", "Se", "Se", "Ga", "Ga", "Se", "Se", "Ga", "Ga", "Se", "Se", "Mo", "Mo", "Mo", "Mo", "Mo", "Mo", "Mo", "Mo", "Mo", "Si", "Si", "Si", "Si", "Si", "Si", "Si", "Si", "Si", "Si", "Si", "Si", "Si", "Si", "Si", "Si", "Si", "Si", "Mo", "Mo", "Mo", "Mo", "Mo", "Mo", "Mo", "Mo", "Mo", "Si", "Si", "Si", "Si", "Si", "Si", "Si", "Si", "Si", "Si", "Si", "Si", "Si", "Si", "Si", "Si", "Si", "Si", "Mo", "Mo", "Mo", "Mo", "Mo", "Mo", "Mo", "Mo", "Mo", "Si", "Si", "Si", "Si", "Si", "Si", "Si", "Si", "Si", "Si", "Si", "Si", "Si", "Si", "Si", "Si", "Si", "Si", "Mo", "Mo", "Mo", "Mo", "Mo", "Mo", "Mo", "Mo", "Mo", "Si", "Si", "Si", "Si", "Si", "Si", "Si", "Si", "Si", "Si", "Si", "Si", "Si", "Si", "Si", "Si", "Si", "Si"], "positions_A": [[-11.808, 1.093, 20.348], [-11.853, 1.103, 17.923], [-11.818, 3.308, 21.393], [-12.034, 3.214, 16.566], [-13.704, 4.392, 20.245], [-13.77, 4.448, 17.794], [-13.617, 6.556, 21.388], [-13.796, 6.663, 16.559], [-15.581, 7.591, 20.36], [-15.606, 7.628, 17.944], [-15.571, 9.758, 21.495], [-15.535, 9.773, 16.777], [-9.976, 4.3, 20.107], [-10.053, 4.296, 17.633], [-9.94, 6.508, 21.179], [-9.954, 6.501, 16.444], [-11.815, 7.646, 20.079], [-11.813, 7.707, 17.601], [-11.742, 9.712, 21.404], [-11.701, 9.971, 16.534], [-13.658, 10.811, 20.357], [-13.629, 10.834, 17.93], [-13.71, 12.971, 21.537], [-13.702, 12.984, 16.824], [-8.024, 7.572, 20.073], [-7.996, 7.542, 17.598], [-8.034, 9.664, 21.4], [-7.862, 9.771, 16.546], [-9.863, 10.822, 20.262], [-9.802, 10.858, 17.81], [-9.932, 12.938, 21.542], [-9.924, 13.093, 16.85], [-11.821, 14.066, 20.432], [-11.858, 14.049, 18.025], [-11.905, 16.287, 21.459], [-11.944, 16.053, 16.573], [-4.33, 7.564, 20.314], [-4.327, 7.531, 17.883], [-4.303, 9.727, 21.492], [-4.287, 9.716, 16.764], [-6.161, 10.84, 20.351], [-6.131, 10.847, 17.931], [-6.13, 13.016, 21.51], [-6.28, 13.015, 16.791], [-8.063, 14.087, 20.46], [-8.07, 14.102, 18.063], [-8.116, 16.292, 21.514], [-8.068, 16.202, 16.812], [-10.014, 17.275, 20.263], [-10.052, 17.212, 17.809], [-10.0, 19.468, 21.372], [-9.84, 19.307, 16.544], [-2.504, 8.658, 13.655], [-5.639, 5.459, 13.708], [-1.231, 4.288, 13.698], [-8.717, 2.206, 13.715], [-4.373, 1.085, 13.652], [0.044, -0.012, 13.702], [-7.532, -2.204, 13.722], [-3.174, -3.24, 13.71], [-6.246, -6.496, 13.726], [-4.423, 10.487, 13.75], [-7.524, 7.263, 13.696], [-3.15, 6.16, 13.737], [-10.615, 3.984, 13.683], [-6.22, 2.942, 13.707], [-1.903, 1.787, 13.708], [-9.396, -0.329, 13.74], [-5.05, -1.407, 13.722], [-8.165, -4.707, 13.685], [-2.452, -0.742, 13.747], [-5.639, -3.987, 13.689], [-4.97, 7.964, 13.707], [-8.722, -7.268, 13.706], [-8.082, 4.708, 13.69], [-3.719, 3.587, 13.74], [-11.2, 1.406, 13.724], [-6.859, 0.331, 13.735], [-10.027, -2.94, 13.709], [-10.313, 0.541, 11.479], [-4.063, 7.037, 11.479], [-9.063, -3.789, 11.479], [-7.188, 3.789, 11.479], [-2.813, 2.706, 11.479], [-11.563, 4.872, 11.479], [-5.938, -0.541, 11.479], [-1.563, -1.624, 11.479], [-8.438, 8.12, 11.479], [-12.199, 2.356, 11.502], [-5.949, 8.852, 11.502], [-10.949, -1.974, 11.502], [-9.074, 5.604, 11.502], [-4.698, 4.521, 11.502], [-9.699, -6.305, 11.502], [-7.824, 1.273, 11.502], [-3.448, 0.191, 11.502], [-6.574, -3.057, 11.502], [-0.927, 0.892, 11.502], [-4.052, -2.356, 11.502], [-3.427, 9.553, 11.502], [-7.177, -5.604, 11.502], [-6.552, 6.305, 11.502], [-2.177, 5.222, 11.502], [-9.677, 3.057, 11.502], [-5.302, 1.974, 11.502], [-8.427, -1.273, 11.502], [-8.751, 2.165, 9.244], [-2.5, 8.661, 9.244], [-7.5, -2.165, 9.244], [-5.625, 5.413, 9.244], [-1.25, 4.33, 9.244], [-6.25, -6.496, 9.244], [-4.375, 1.083, 9.244], [0.0, 0.0, 9.244], [-3.125, -3.248, 9.244], [-10.636, 3.98, 9.204], [-4.386, 10.476, 9.204], [-9.386, -0.35, 9.204], [-7.511, 7.228, 9.204], [-3.136, 6.145, 9.204], [-8.136, -4.681, 9.204], [-6.261, 2.897, 9.204], [-1.886, 1.815, 9.204], [-5.011, -1.433, 9.204], [-8.74, -7.228, 9.204], [-2.489, -0.732, 9.204], [-11.24, 1.433, 9.204], [-5.615, -3.98, 9.204], [-4.99, 7.929, 9.204], [-9.99, -2.897, 9.204], [-8.115, 4.681, 9.204], [-3.74, 3.598, 9.204], [-6.865, 0.35, 9.204], [-7.188, 3.789, 7.048], [-10.313, 0.541, 7.048], [-5.938, -0.541, 7.048], [-4.063, 7.037, 7.048], [-9.063, -3.789, 7.048], [-4.688, -4.872, 7.048], [-2.813, 2.706, 7.048], [-7.813, -8.12, 7.048], [-1.563, -1.624, 7.048], [-9.074, 5.604, 6.976], [-12.199, 2.356, 6.976], [-7.824, 1.273, 6.976], [-5.949, 8.852, 6.976], [-10.949, -1.974, 6.976], [-6.574, -3.057, 6.976], [-4.698, 4.521, 6.976], [-9.699, -6.305, 6.976], [-3.448, 0.191, 6.976], [-7.177, -5.604, 6.976], [-0.927, 0.892, 6.976], [-9.677, 3.057, 6.976], [-4.052, -2.356, 6.976], [-3.427, 9.553, 6.976], [-8.427, -1.273, 6.976], [-6.552, 6.305, 6.976], [-2.177, 5.222, 6.976], [-5.302, 1.974, 6.976]]}}, {"contact_thickness": "5 planes", "contact_strains": [-0.0004, -0.0029], "area_A2": 158.34, "weight": 0.5, "values": {"electron_barrier_eV": 0.587, "hole_barrier_eV": 2.401, "work_function_of_slab_underside_eV": 4.163, "vacuum_level_change_on_adding_sheet_eV": -0.231, "rigid_work_of_separation_J_per_m2": 0.574, "spacing_between_outer_planes_A": 2.92}, "largest_force_eV_per_A": 0.016, "structure_from_learned_potential": {"cell_A": [[-3.75, 12.991, 0.0], [-9.376, -9.743, 0.0], [0.0, 0.0, 30.786]], "symbols": ["Ga", "Ga", "Se", "Se", "Ga", "Ga", "Se", "Se", "Ga", "Ga", "Se", "Se", "Ga", "Ga", "Se", "Se", "Ga", "Ga", "Se", "Se", "Ga", "Ga", "Se", "Se", "Ga", "Ga", "Se", "Se", "Ga", "Ga", "Se", "Se", "Ga", "Ga", "Se", "Se", "Ga", "Ga", "Se", "Se", "Ga", "Ga", "Se", "Se", "Ga", "Ga", "Se", "Se", "Ga", "Ga", "Se", "Se", "Mo", "Mo", "Mo", "Mo", "Mo", "Mo", "Mo", "Mo", "Mo", "Si", "Si", "Si", "Si", "Si", "Si", "Si", "Si", "Si", "Si", "Si", "Si", "Si", "Si", "Si", "Si", "Si", "Si", "Mo", "Mo", "Mo", "Mo", "Mo", "Mo", "Mo", "Mo", "Mo", "Si", "Si", "Si", "Si", "Si", "Si", "Si", "Si", "Si", "Si", "Si", "Si", "Si", "Si", "Si", "Si", "Si", "Si", "Mo", "Mo", "Mo", "Mo", "Mo", "Mo", "Mo", "Mo", "Mo", "Si", "Si", "Si", "Si", "Si", "Si", "Si", "Si", "Si", "Si", "Si", "Si", "Si", "Si", "Si", "Si", "Si", "Si", "Mo", "Mo", "Mo", "Mo", "Mo", "Mo", "Mo", "Mo", "Mo", "Si", "Si", "Si", "Si", "Si", "Si", "Si", "Si", "Si", "Si", "Si", "Si", "Si", "Si", "Si", "Si", "Si", "Si", "Mo", "Mo", "Mo", "Mo", "Mo", "Mo", "Mo", "Mo", "Mo", "Si", "Si", "Si", "Si", "Si", "Si", "Si", "Si", "Si", "Si", "Si", "Si", "Si", "Si", "Si", "Si", "Si", "Si"], "positions_A": [[-16.84, -5.418, 22.576], [-16.824, -5.438, 20.135], [-16.811, -3.244, 23.749], [-16.782, -3.26, 19.017], [-18.688, -2.144, 22.608], [-18.617, -2.144, 20.182], [-18.641, 0.035, 23.773], [-18.764, 0.03, 19.057], [-20.571, 1.1, 22.698], [-20.57, 1.105, 20.297], [-20.621, 3.297, 23.786], [-20.562, 3.208, 19.057], [-14.953, -2.125, 22.587], [-14.96, -2.135, 20.15], [-14.937, 0.081, 23.655], [-15.169, -0.01, 18.792], [-16.833, 1.167, 22.511], [-16.893, 1.227, 20.041], [-16.751, 3.317, 23.681], [-16.942, 3.43, 18.773], [-18.711, 4.338, 22.625], [-18.744, 4.389, 20.2], [-18.697, 6.52, 23.753], [-18.68, 6.527, 19.028], [-13.102, 1.057, 22.334], [-13.17, 1.038, 19.836], [-13.074, 3.272, 23.4], [-13.082, 3.261, 18.662], [-14.974, 4.4, 22.316], [-14.963, 4.466, 19.812], [-14.887, 6.468, 23.654], [-14.841, 6.72, 18.756], [-16.793, 7.576, 22.592], [-16.776, 7.587, 20.153], [-16.835, 9.749, 23.755], [-16.831, 9.737, 19.046], [-9.378, 1.051, 22.513], [-9.415, 0.969, 20.039], [-9.386, 3.244, 23.641], [-9.199, 3.07, 18.773], [-11.145, 4.345, 22.311], [-11.098, 4.301, 19.808], [-11.183, 6.428, 23.67], [-10.967, 6.525, 18.748], [-13.006, 7.568, 22.495], [-12.911, 7.589, 20.016], [-13.073, 9.695, 23.778], [-13.028, 9.822, 19.062], [-14.938, 10.836, 22.637], [-14.968, 10.78, 20.216], [-15.027, 13.043, 23.696], [-15.056, 12.812, 18.782], [-2.468, 8.698, 16.005], [-5.622, 5.414, 15.933], [-1.279, 4.294, 16.012], [-8.757, 2.21, 16.006], [-4.358, 1.036, 16.001], [-0.001, -0.002, 16.029], [-7.504, -2.168, 15.931], [-3.084, -3.262, 15.997], [-6.296, -6.486, 16.008], [-4.358, 10.48, 15.972], [-7.53, 7.239, 16.039], [-3.135, 6.157, 16.026], [-10.644, 4.014, 15.987], [-6.266, 2.908, 16.034], [-1.911, 1.782, 15.977], [-9.339, -0.317, 16.005], [-5.038, -1.47, 16.015], [-8.172, -4.65, 16.028], [-2.479, -0.771, 16.013], [-5.595, -3.985, 16.045], [-4.953, 7.904, 16.032], [-8.769, -7.232, 15.996], [-8.087, 4.727, 16.019], [-3.781, 3.57, 16.013], [-11.213, 1.472, 16.0], [-6.85, 0.35, 16.034], [-9.996, -2.902, 16.021], [-10.313, 0.541, 13.769], [-4.063, 7.037, 13.769], [-9.063, -3.789, 13.769], [-7.188, 3.789, 13.769], [-2.813, 2.706, 13.769], [-11.563, 4.872, 13.769], [-5.938, -0.541, 13.769], [-1.563, -1.624, 13.769], [-8.438, 8.12, 13.769], [-12.199, 2.356, 13.794], [-5.949, 8.852, 13.794], [-10.949, -1.974, 13.794], [-9.074, 5.604, 13.794], [-4.698, 4.521, 13.794], [-9.699, -6.305, 13.794], [-7.824, 1.273, 13.794], [-3.448, 0.191, 13.794], [-6.574, -3.057, 13.794], [-0.927, 0.892, 13.794], [-4.052, -2.356, 13.794], [-3.427, 9.553, 13.794], [-7.177, -5.604, 13.794], [-6.552, 6.305, 13.794], [-2.177, 5.222, 13.794], [-9.677, 3.057, 13.794], [-5.302, 1.974, 13.794], [-8.427, -1.273, 13.794], [-8.751, 2.165, 11.524], [-2.5, 8.661, 11.524], [-7.5, -2.165, 11.524], [-5.625, 5.413, 11.524], [-1.25, 4.33, 11.524], [-6.25, -6.496, 11.524], [-4.375, 1.083, 11.524], [0.0, 0.0, 11.524], [-3.125, -3.248, 11.524], [-10.636, 3.98, 11.514], [-4.386, 10.476, 11.514], [-9.386, -0.35, 11.514], [-7.511, 7.228, 11.514], [-3.136, 6.145, 11.514], [-8.136, -4.681, 11.514], [-6.261, 2.897, 11.514], [-1.886, 1.815, 11.514], [-5.011, -1.433, 11.514], [-8.74, -7.228, 11.514], [-2.489, -0.732, 11.514], [-11.24, 1.433, 11.514], [-5.615, -3.98, 11.514], [-4.99, 7.929, 11.514], [-9.99, -2.897, 11.514], [-8.115, 4.681, 11.514], [-3.74, 3.598, 11.514], [-6.865, 0.35, 11.514], [-7.188, 3.789, 9.278], [-10.313, 0.541, 9.278], [-5.938, -0.541, 9.278], [-4.063, 7.037, 9.278], [-9.063, -3.789, 9.278], [-4.688, -4.872, 9.278], [-2.813, 2.706, 9.278], [-7.813, -8.12, 9.278], [-1.563, -1.624, 9.278], [-9.074, 5.604, 9.242], [-12.199, 2.356, 9.242], [-7.824, 1.273, 9.242], [-5.949, 8.852, 9.242], [-10.949, -1.974, 9.242], [-6.574, -3.057, 9.242], [-4.698, 4.521, 9.242], [-9.699, -6.305, 9.242], [-3.448, 0.191, 9.242], [-7.177, -5.604, 9.242], [-0.927, 0.892, 9.242], [-9.677, 3.057, 9.242], [-4.052, -2.356, 9.242], [-3.427, 9.553, 9.242], [-8.427, -1.273, 9.242], [-6.552, 6.305, 9.242], [-2.177, 5.222, 9.242], [-5.302, 1.974, 9.242], [-5.625, 5.413, 7.086], [-8.751, 2.165, 7.086], [-4.375, 1.083, 7.086], [-2.5, 8.661, 7.086], [-7.5, -2.165, 7.086], [-3.125, -3.248, 7.086], [-1.25, 4.33, 7.086], [-6.25, -6.496, 7.086], [0.0, 0.0, 7.086], [-7.511, 7.228, 7.0], [-10.636, 3.98, 7.0], [-6.261, 2.897, 7.0], [-4.386, 10.476, 7.0], [-9.386, -0.35, 7.0], [-5.011, -1.433, 7.0], [-3.136, 6.145, 7.0], [-8.136, -4.681, 7.0], [-1.886, 1.815, 7.0], [-5.615, -3.98, 7.0], [-8.74, -7.228, 7.0], [-8.115, 4.681, 7.0], [-2.489, -0.732, 7.0], [-11.24, 1.433, 7.0], [-6.865, 0.35, 7.0], [-4.99, 7.929, 7.0], [-9.99, -2.897, 7.0], [-3.74, 3.598, 7.0]]}, "structure_after_dft": {"cell_A": [[-3.75, 12.991, 0.0], [-9.376, -9.743, 0.0], [0.0, 0.0, 30.786]], "symbols": ["Ga", "Ga", "Se", "Se", "Ga", "Ga", "Se", "Se", "Ga", "Ga", "Se", "Se", "Ga", "Ga", "Se", "Se", "Ga", "Ga", "Se", "Se", "Ga", "Ga", "Se", "Se", "Ga", "Ga", "Se", "Se", "Ga", "Ga", "Se", "Se", "Ga", "Ga", "Se", "Se", "Ga", "Ga", "Se", "Se", "Ga", "Ga", "Se", "Se", "Ga", "Ga", "Se", "Se", "Ga", "Ga", "Se", "Se", "Mo", "Mo", "Mo", "Mo", "Mo", "Mo", "Mo", "Mo", "Mo", "Si", "Si", "Si", "Si", "Si", "Si", "Si", "Si", "Si", "Si", "Si", "Si", "Si", "Si", "Si", "Si", "Si", "Si", "Mo", "Mo", "Mo", "Mo", "Mo", "Mo", "Mo", "Mo", "Mo", "Si", "Si", "Si", "Si", "Si", "Si", "Si", "Si", "Si", "Si", "Si", "Si", "Si", "Si", "Si", "Si", "Si", "Si", "Mo", "Mo", "Mo", "Mo", "Mo", "Mo", "Mo", "Mo", "Mo", "Si", "Si", "Si", "Si", "Si", "Si", "Si", "Si", "Si", "Si", "Si", "Si", "Si", "Si", "Si", "Si", "Si", "Si", "Mo", "Mo", "Mo", "Mo", "Mo", "Mo", "Mo", "Mo", "Mo", "Si", "Si", "Si", "Si", "Si", "Si", "Si", "Si", "Si", "Si", "Si", "Si", "Si", "Si", "Si", "Si", "Si", "Si", "Mo", "Mo", "Mo", "Mo", "Mo", "Mo", "Mo", "Mo", "Mo", "Si", "Si", "Si", "Si", "Si", "Si", "Si", "Si", "Si", "Si", "Si", "Si", "Si", "Si", "Si", "Si", "Si", "Si"], "positions_A": [[-16.839, -5.425, 22.573], [-16.834, -5.46, 20.142], [-16.811, -3.262, 23.751], [-16.793, -3.273, 19.022], [-18.67, -2.15, 22.612], [-18.636, -2.142, 20.193], [-18.637, 0.029, 23.768], [-18.794, 0.023, 19.05], [-20.573, 1.098, 22.723], [-20.577, 1.114, 20.328], [-20.629, 3.304, 23.772], [-20.571, 3.211, 19.072], [-14.942, -2.153, 22.605], [-14.986, -2.14, 20.179], [-14.954, 0.064, 23.646], [-15.182, -0.03, 18.813], [-16.84, 1.149, 22.496], [-16.911, 1.212, 20.043], [-16.748, 3.311, 23.642], [-16.931, 3.434, 18.803], [-18.716, 4.345, 22.62], [-18.738, 4.387, 20.205], [-18.704, 6.512, 23.755], [-18.667, 6.531, 19.035], [-13.113, 1.049, 22.357], [-13.193, 1.042, 19.881], [-13.075, 3.261, 23.421], [-13.084, 3.254, 18.709], [-14.951, 4.405, 22.328], [-14.947, 4.473, 19.848], [-14.873, 6.466, 23.659], [-14.82, 6.738, 18.781], [-16.791, 7.564, 22.615], [-16.756, 7.587, 20.187], [-16.846, 9.724, 23.795], [-16.835, 9.736, 19.083], [-9.401, 1.035, 22.518], [-9.436, 0.964, 20.063], [-9.383, 3.229, 23.627], [-9.215, 3.058, 18.798], [-11.154, 4.326, 22.325], [-11.12, 4.292, 19.85], [-11.167, 6.415, 23.657], [-10.979, 6.519, 18.797], [-12.994, 7.576, 22.517], [-12.92, 7.615, 20.062], [-13.066, 9.69, 23.8], [-13.054, 9.854, 19.111], [-14.956, 10.819, 22.692], [-14.992, 10.802, 20.285], [-15.043, 13.041, 23.714], [-15.085, 12.797, 18.822], [-2.466, 8.703, 15.998], [-5.63, 5.409, 15.935], [-1.283, 4.291, 16.005], [-8.766, 2.213, 15.99], [-4.354, 1.037, 15.982], [0.003, -0.001, 16.004], [-7.498, -2.162, 15.932], [-3.078, -3.262, 15.986], [-6.302, -6.488, 15.992], [-4.361, 10.477, 15.967], [-7.549, 7.236, 16.04], [-3.145, 6.165, 16.03], [-10.648, 4.016, 15.98], [-6.276, 2.911, 16.028], [-1.916, 1.786, 15.97], [-9.343, -0.306, 15.992], [-5.028, -1.464, 15.995], [-8.176, -4.654, 16.008], [-2.474, -0.774, 15.99], [-5.578, -3.989, 16.036], [-4.95, 7.9, 16.009], [-8.768, -7.234, 15.973], [-8.095, 4.718, 15.994], [-3.78, 3.554, 15.994], [-11.208, 1.461, 15.974], [-6.844, 0.339, 16.03], [-9.985, -2.916, 16.024], [-10.313, 0.541, 13.761], [-4.063, 7.037, 13.761], [-9.063, -3.789, 13.761], [-7.188, 3.789, 13.761], [-2.813, 2.706, 13.761], [-11.563, 4.872, 13.761], [-5.938, -0.541, 13.761], [-1.563, -1.624, 13.761], [-8.438, 8.12, 13.761], [-12.199, 2.356, 13.784], [-5.949, 8.852, 13.784], [-10.949, -1.974, 13.784], [-9.074, 5.604, 13.784], [-4.698, 4.521, 13.784], [-9.699, -6.305, 13.784], [-7.824, 1.273, 13.784], [-3.448, 0.191, 13.784], [-6.574, -3.057, 13.784], [-0.927, 0.892, 13.784], [-4.052, -2.356, 13.784], [-3.427, 9.553, 13.784], [-7.177, -5.604, 13.784], [-6.552, 6.305, 13.784], [-2.177, 5.222, 13.784], [-9.677, 3.057, 13.784], [-5.302, 1.974, 13.784], [-8.427, -1.273, 13.784], [-8.751, 2.165, 11.518], [-2.5, 8.661, 11.518], [-7.5, -2.165, 11.518], [-5.625, 5.413, 11.518], [-1.25, 4.33, 11.518], [-6.25, -6.496, 11.518], [-4.375, 1.083, 11.518], [0.0, 0.0, 11.518], [-3.125, -3.248, 11.518], [-10.636, 3.98, 11.505], [-4.386, 10.476, 11.505], [-9.386, -0.35, 11.505], [-7.511, 7.228, 11.505], [-3.136, 6.145, 11.505], [-8.136, -4.681, 11.505], [-6.261, 2.897, 11.505], [-1.886, 1.815, 11.505], [-5.011, -1.433, 11.505], [-8.74, -7.228, 11.505], [-2.489, -0.732, 11.505], [-11.24, 1.433, 11.505], [-5.615, -3.98, 11.505], [-4.99, 7.929, 11.505], [-9.99, -2.897, 11.505], [-8.115, 4.681, 11.505], [-3.74, 3.598, 11.505], [-6.865, 0.35, 11.505], [-7.188, 3.789, 9.269], [-10.313, 0.541, 9.269], [-5.938, -0.541, 9.269], [-4.063, 7.037, 9.269], [-9.063, -3.789, 9.269], [-4.688, -4.872, 9.269], [-2.813, 2.706, 9.269], [-7.813, -8.12, 9.269], [-1.563, -1.624, 9.269], [-9.074, 5.604, 9.231], [-12.199, 2.356, 9.231], [-7.824, 1.273, 9.231], [-5.949, 8.852, 9.231], [-10.949, -1.974, 9.231], [-6.574, -3.057, 9.231], [-4.698, 4.521, 9.231], [-9.699, -6.305, 9.231], [-3.448, 0.191, 9.231], [-7.177, -5.604, 9.231], [-0.927, 0.892, 9.231], [-9.677, 3.057, 9.231], [-4.052, -2.356, 9.231], [-3.427, 9.553, 9.231], [-8.427, -1.273, 9.231], [-6.552, 6.305, 9.231], [-2.177, 5.222, 9.231], [-5.302, 1.974, 9.231], [-5.625, 5.413, 7.076], [-8.751, 2.165, 7.076], [-4.375, 1.083, 7.076], [-2.5, 8.661, 7.076], [-7.5, -2.165, 7.076], [-3.125, -3.248, 7.076], [-1.25, 4.33, 7.076], [-6.25, -6.496, 7.076], [0.0, 0.0, 7.076], [-7.511, 7.228, 6.997], [-10.636, 3.98, 6.997], [-6.261, 2.897, 6.997], [-4.386, 10.476, 6.997], [-9.386, -0.35, 6.997], [-5.011, -1.433, 6.997], [-3.136, 6.145, 6.997], [-8.136, -4.681, 6.997], [-1.886, 1.815, 6.997], [-5.615, -3.98, 6.997], [-8.74, -7.228, 6.997], [-8.115, 4.681, 6.997], [-2.489, -0.732, 6.997], [-11.24, 1.433, 6.997], [-6.865, 0.35, 6.997], [-4.99, 7.929, 6.997], [-9.99, -2.897, 6.997], [-3.74, 3.598, 6.997]]}}], "notes_on_the_results": {"notes": ["some of the sheet's atoms lie about a bond's length from the contact's, so mixed states may lie in its gap"]}, "run_times": ["starting structure from the learned potential PET-MAD, 2 runs (160 to 187 atoms): 145 to 146 s each on 16 vCPUs (AMD EPYC).", "r²SCAN+rVV10 relaxation in our DFT code, 2 runs (160 to 187 atoms): 686 to 930 s each on 60 vCPUs (AMD EPYC).", "r²SCAN+rVV10 single point in our DFT code, 2 runs (160 to 187 atoms): 339 to 494 s each on 60 vCPUs (AMD EPYC).", "r²SCAN+rVV10 single points on the whole and its two parts in our DFT code, 2 runs (160 to 187 atoms): 309 to 353 s each on 60 vCPUs (AMD EPYC, Intel Xeon)."]}